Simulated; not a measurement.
{"subject": "Diffusion of one Ru adatom at a B step (with a triangular microfacet) of Ti(0001)", "series": ["Adatoms at a B step (with a triangular microfacet) of Ti(0001), in which the adatom changes", "Ru adatoms at a B step (with a triangular microfacet) of metals' close-packed faces, in which the substrate's metal changes"], "substrate": "The cell has Ti₁₀₈ and one adatom, in 8.70 × 20.62 Å at 90°, and is 25.3 Å high. It was cut from the hcp crystal (a = 2.901 Å in PBEsol, and r²SCAN+rVV10's c/a of 1.580), with close-packed rows along x, and its lowest 54 atoms are held. The slab is the vicinal (1 0 -1 8) face, whose straight steps have no kinks and lie only four or five rows apart. In PBEsol the slab's moments of over 0.3 μB are of both signs. The clean slab was relaxed in each semilocal method, also from one random shake, which found nothing lower by over 0.02 eV. No other reconstruction was tried, whatever the real face does.", "method": {"PBEsol": "Plane-wave PAW in the DFT code, with a cutoff of 420 eV (the middle of a smooth one), 4 × 2 k-points shifted off Γ, Gaussian smearing of 0.15 eV extrapolated to zero, and a dipole correction. Spin is collinear, with a free moment. Each site and saddle is converged to 0.03 eV/Å on DFT's own forces, and each saddle's DFT curvature along its path is negative or nearly zero, unless a doubt says otherwise. Forces had an SCF tolerance of 1e-6 eV an atom, which is looser than the default. Each energy had the default, and the program's search for lower electronic states. In a magnetic slab that search keeps the order of the slab's moments.", "r²SCAN+rVV10": "Converged in the same way at its own lattice constant (+0.9%), with a cutoff of 450 eV. PBEsol's points didn't give its barriers, so it had a search of its own, from those paths.", "RPBE": "Converged in the same way at its own lattice constant (+2.3%), with a cutoff of 420 eV. PBEsol's points didn't give its barriers, so it had a search of its own, from those paths.", "search": "The learned potential PET-MAD-S v1.6.0 and then PET-OMAD-S v1.0.0, corrected to this case's 38 PBEsol points, proposed the structures. From 21 unlike places it found 4 sites and traced 5 paths between sites, and 1 exchange with one surface atom, of which DFT followed the lowest if it came within about 0.6 eV of the hops. Every energy here is DFT's, but which sites a saddle joins, and the stability of each point in other directions, rest on that corrected potential.", "left_out": "The energies have no zero-point or thermal part, and no spin–orbit coupling. The cell is neutral, and the surface has no defects but those named."}, "known_errors": ["Against 5 measured barriers along steps, r²SCAN+rVV10's median error is 35% (0.27 eV), and against 10 measured Ehrlich–Schwoebel barriers it is 0.15 eV (120% of their mean size), with 0.68 eV the worst. PBEsol's are 39% and 136%, and RPBE's 30% and 98%. Always guessing the median measured value would err by 18% and 0.05 eV (44%), so both miss our marks. It was noticed afterwards that one measured descent probably counts from a trap at the step's brink. Counted so, r²SCAN+rVV10's median error falls to 0.10 eV (85%), which still misses. Real steps have kinks, at which descent can be easier. On flat faces, mostly of metals, r²SCAN+rVV10's barriers have a median error of 26% against 87 measurements, which misses our mark of 20%.", "Against 26 measured adsorption energies of metal atoms, nearly all on metals, r²SCAN+rVV10's median error is 26% (0.53 eV; always guessing the measured median gives 15%), and it binds too strongly in 21. That misses our mark of 10%.", "A harder search from other starts, begun on another potential, was made for 7 random cases of this sort (1 slower one had not ended, and may do worse). It changed none of 27 barriers by over 0.03 eV, and 1 more had a value in only one of the searches. Rearranged structures are only met by chance, and it met one over 0.1 eV below the usual search's lowest in none of those cases.", "In 4 random cases at steps, one more layer with a finer k-mesh and more vacuum changed barriers by a mean of 0.02 eV (4% of their mean size) and at most 0.05 eV, and adsorption energies by a mean of 0.01 eV (1% or less of their mean size) and at most 0.01 eV. It changed one case's Ehrlich–Schwoebel barriers by more, from +0.09 to -0.06 eV by a hop, and from -0.07 to -0.16 by exchange. Wider terraces weren't tried. "], "meanings": "An adsorption energy is from the clean slab and the free atom, and is negative where the atom binds. The terrace's hop runs along the step, between the first and second rows behind the edge's own. A barrier for descending counts from the lowest site at the brink, or from the terrace's if the brink has none. An Ehrlich–Schwoebel barrier is the descent's saddle less that of the terrace's hop. In an exchange the adatom takes the place of an atom of the edge, and pushes it out to the step's foot. Exchange on the terrace and along the foot isn't covered, though on some (100) faces it is the terrace's easier move.", "energies_eV": {"barrier for hopping on the terrace": {"PBEsol": 0.276, "RPBE": 0.224}, "barrier for hopping along the step's foot": {"PBEsol": 0.264, "r²SCAN+rVV10": 0.259, "RPBE": 0.163}, "barrier for descending by a hop": {"PBEsol": 1.48, "RPBE": 1.426}, "Ehrlich–Schwoebel barrier, by a hop": {"PBEsol": 1.243, "RPBE": 1.135}, "barrier for descending by exchange": {"PBEsol": 0.191, "r²SCAN+rVV10": 0.179, "RPBE": 0.257}, "Ehrlich–Schwoebel barrier, by exchange": {"PBEsol": -0.045, "RPBE": -0.034}, "energy at the step's foot, from the terrace": {"PBEsol": -0.705, "RPBE": -0.559}, "adsorption energy at the step's foot": {"PBEsol": -8.605, "r²SCAN+rVV10": -7.485, "RPBE": -6.894}}, "not_found": ["r²SCAN+rVV10 has no barrier for hopping on the terrace, as its search found no stable site or no path for that.", "r²SCAN+rVV10 has no barrier for descending by a hop, as its search was stopped before it had converged both the site and the saddle."], "agreement_between_methods": ["The barrier for hopping along the step's foot spans 0.101 eV among these 3 methods, or 44% of their mean size.", "The adsorption energy at the step's foot spans 1.711 eV among these 3 methods, or 22% of their mean size.", "Of descent by a hop and descent by exchange, descent by exchange is lower in PBEsol and RPBE.", "They agree on the sign of each energy that more than one of them gives."], "rates_per_second": {"about": "At 25, 100, 250 and 400 °C, for crossing one copy of that saddle from the site that its barrier counts from, by transition-state theory with no tunnelling or recrossing. Every method takes PBEsol's prefactors, which treat the adatom alone, on a held slab, as a quantum harmonic oscillator. The prefactors haven't been checked against measurements, and an error of 0.1 eV in a barrier changes a rate 49-fold at 25 °C and 5.6-fold at 400 °C.", "hopping on the terrace": {"prefactor": "2.4e12, 2.4e12, 2.4e12, 2.4e12 (from vibrations of 2.2, 2.9 and 6.6 THz at the site, and 2.8 and 6.3 THz across the saddle)", "PBEsol": "5.2e7, 4.5e8, 5.3e9, 2.1e10", "RPBE": "3.9e8, 2.3e9, 1.7e10, 5.0e10", "fastest_over_slowest": "7.6, 5, 3.2, 2.5"}, "hopping along the step's foot": {"prefactor": "2.4e12, 2.4e12, 2.4e12, 2.4e12 (assumed to be that for hopping on the terrace, so these rates may be tenfold off or more)", "note": "The barrier is under 3 kT from 400 °C in RPBE. The motion is then no longer by separate hops, and the rate is only a scale.", "PBEsol": "8.3e7, 6.5e8, 6.9e9, 2.5e10", "r²SCAN+rVV10": "1.0e8, 7.6e8, 7.7e9, 2.8e10", "RPBE": "4.2e9, 1.5e10, 6.5e10, 1.4e11", "fastest_over_slowest": "51, 23, 9.4, 5.7"}, "descending by a hop": {"prefactor": "1.9e12, 1.9e12, 1.9e12, 1.9e12 (from vibrations of 1.9, 3.3 and 6.6 THz at the site, and 4.3 and 5.1 THz across the saddle)", "PBEsol": "1.9e-13, 2.0e-8, 1.1e-2, 1.6e1", "RPBE": "1.5e-12, 1.1e-7, 3.5e-2, 4.0e1", "fastest_over_slowest": "8.2, 5.4, 3.3, 2.5"}, "descending by exchange": {"prefactor": "2.4e12, 2.4e12, 2.4e12, 2.4e12 (assumed to be that for hopping on the terrace, so these rates may be tenfold off or more)", "PBEsol": "1.4e9, 6.3e9, 3.5e10, 8.9e10", "r²SCAN+rVV10": "2.3e9, 9.2e9, 4.5e10, 1.1e11", "RPBE": "1.1e8, 8.1e8, 8.0e9, 2.9e10", "fastest_over_slowest": "21, 11, 5.6, 3.8"}}, "sites_and_saddles_in_PBEsol": {"terrace site": {"nearest_neighbours_A": "1 Ti at 2.28, 1 Ti at 2.32, 1 Ti at 2.39", "distance_beyond_the_edge's_row_A": -3.54, "height_over_the_edge's_row_A": 1.71, "most_displaced_atom_of_the_slab": "Ti, by 0.20 Å", "adatom's_Hirshfeld_moment_muB_along_the_top_layer's": 0.0, "change_in_the_work_function_eV": -0.02, "atoms_around_the_adatom_A": "Ru 0.00 0.00 0.00; Ti -0.13 -1.15 -1.97; Ti 1.30 1.33 -1.38; Ti -1.53 1.29 -1.30; Ti 2.62 -1.15 -1.72; Ti -2.95 -1.17 -1.75; Ti -0.13 3.72 -0.87; Ti 1.37 0.06 -3.87; Ti -0.16 2.47 -3.35; Ti -1.65 0.07 -3.84"}, "saddle on the terrace": {"energy_over_the_terrace_site_eV": 0.276, "nearest_neighbours_A": "1 Ti at 2.25, 2 Ti at 2.41", "distance_beyond_the_edge's_row_A": -3.82, "height_over_the_edge's_row_A": 1.73, "most_displaced_atom_of_the_slab": "Ti, by 0.23 Å", "adatom's_Hirshfeld_moment_muB_along_the_top_layer's": 0.0, "change_in_the_work_function_eV": -0.02, "adatom's_rough_share_of_the_motion_along_the_path": 0.74, "atoms_around_the_adatom_A": "Ru 0.00 0.00 0.00; Ti 0.00 1.69 -1.48; Ti 1.38 -0.88 -1.77; Ti -1.38 -0.88 -1.77; Ti 2.85 1.56 -1.12; Ti -2.85 1.56 -1.12; Ti 0.00 0.28 -3.88; Ti 0.00 -3.49 -2.29"}, "site at the brink": {"energy_over_the_terrace_site_eV": 0.04, "nearest_neighbours_A": "1 Ti at 2.28, 2 Ti at 2.33", "distance_beyond_the_edge's_row_A": -1.03, "height_over_the_edge's_row_A": 1.61, "most_displaced_atom_of_the_slab": "Ti, by 0.23 Å", "adatom's_Hirshfeld_moment_muB_along_the_top_layer's": 0.0, "change_in_the_work_function_eV": 0.05, "atoms_around_the_adatom_A": "Ru 0.00 0.00 0.00; Ti -0.01 -1.14 -1.97; Ti 1.39 1.36 -1.29; Ti -1.40 1.35 -1.29; Ti 2.80 -1.02 -1.62; Ti -2.82 -1.03 -1.62; Ti 1.52 0.06 -3.80; Ti -1.54 0.06 -3.80; Ti -0.01 2.47 -3.37"}, "saddle of the descent by a hop": {"energy_over_the_terrace_site_eV": 1.52, "nearest_neighbours_A": "2 Ti at 2.21, 1 Ti at 2.59, 1 Ti at 2.64", "distance_beyond_the_edge's_row_A": 0.66, "height_over_the_edge's_row_A": 0.9, "most_displaced_atom_of_the_slab": "Ti, by 0.62 Å", "adatom's_Hirshfeld_moment_muB_along_the_top_layer's": -0.01, "change_in_the_work_function_eV": 0.07, "adatom's_rough_share_of_the_motion_along_the_path": 0.88, "atoms_around_the_adatom_A": "Ru 0.00 0.00 0.00; Ti -2.00 -0.24 -0.91; Ti 2.01 -0.23 -0.91; Ti 0.01 -2.29 -1.21; Ti 0.00 0.52 -2.59; Ti -1.50 3.00 -2.30; Ti -1.51 -1.73 -3.36; Ti 1.50 3.00 -2.30; Ti 1.52 -1.73 -3.35"}, "saddle of the descent by exchange": {"energy_over_the_terrace_site_eV": 0.231, "nearest_neighbours_A": "1 Ti at 2.28, 1 Ti at 2.37, 1 Ti at 2.52, 1 Ti at 2.58", "distance_beyond_the_edge's_row_A": -1.07, "height_over_the_edge's_row_A": 1.45, "most_displaced_atom_of_the_slab": "Ti, by 0.53 Å", "adatom's_Hirshfeld_moment_muB_along_the_top_layer's": 0.0, "change_in_the_work_function_eV": 0.0, "adatom's_rough_share_of_the_motion_along_the_path": 0.22, "atoms_around_the_adatom_A": "Ru 0.00 0.00 0.00; Ti -0.82 1.84 -1.07; Ti 0.84 -1.32 -1.77; Ti 1.88 1.19 -1.18; Ti -1.97 -0.88 -1.42; Ti -0.54 0.13 -3.55; Ti -3.67 1.40 -1.16; Ti 0.78 2.56 -3.18; Ti 3.74 -1.09 -1.55"}, "site at the step's foot": {"energy_over_the_terrace_site_eV": -0.705, "nearest_neighbours_A": "1 Ti at 2.28, 1 Ti at 2.38, 1 Ti at 2.45, 1 Ti at 2.46", "distance_beyond_the_edge's_row_A": 1.78, "height_over_the_edge's_row_A": -0.43, "most_displaced_atom_of_the_slab": "Ti, by 0.55 Å", "adatom's_Hirshfeld_moment_muB_along_the_top_layer's": 0.0, "change_in_the_work_function_eV": 0.04, "atoms_around_the_adatom_A": "Ru 0.00 0.00 0.00; Ti 0.00 -2.25 0.37; Ti 0.00 1.86 -1.49; Ti 1.42 -0.71 -1.87; Ti -1.42 -0.71 -1.87; Ti 2.84 -1.83 0.06; Ti -2.84 -1.83 0.06; Ti -2.83 1.56 -1.17; Ti 2.83 1.56 -1.17; Ti 0.00 -3.23 -2.37"}, "saddle along the step's foot": {"energy_over_the_terrace_site_eV": -0.442, "nearest_neighbours_A": "1 Ti at 2.28, 2 Ti at 2.51, 2 Ti at 2.57", "distance_beyond_the_edge's_row_A": 1.91, "height_over_the_edge's_row_A": -0.36, "most_displaced_atom_of_the_slab": "Ti, by 0.18 Å", "adatom's_Hirshfeld_moment_muB_along_the_top_layer's": 0.0, "change_in_the_work_function_eV": 0.12, "adatom's_rough_share_of_the_motion_along_the_path": 0.37, "atoms_around_the_adatom_A": "Ru 0.00 0.00 0.00; Ti -0.01 -0.83 -2.12; Ti 1.40 -2.08 0.02; Ti -1.41 -2.08 0.02; Ti 1.44 1.62 -1.38; Ti -1.45 1.62 -1.38; Ti 2.93 -0.87 -1.93; Ti -2.94 -0.88 -1.93; Ti -0.01 1.37 -3.77"}}, "clean_surface": {"work_function_eV": {"PBEsol": 4.04, "r²SCAN+rVV10": 3.88, "RPBE": 3.73}, "largest_Hirshfeld_moment_of_an_atom_muB": {"PBEsol": 0.6, "r²SCAN+rVV10": 1.8, "RPBE": 1.23}}, "free_atom": {"moment_muB": {"PBEsol": 4.0, "r²SCAN+rVV10": 4.0, "RPBE": 4.0}}, "run_times": ["r²SCAN+rVV10 relaxation of a bulk metal in the DFT code (2 atoms): 12 s on 8 vCPUs (AMD EPYC).", "r²SCAN+rVV10 relaxation of a clean slab (108 atoms): 9,922 s on 16 vCPUs (AMD EPYC).", "PBEsol relaxation of a bulk metal in the DFT code (2 atoms): 9 s on 8 vCPUs (AMD EPYC).", "PBEsol relaxation of a clean slab, 2 runs (108 atoms): 1,695 to 2,604 s each on 16 vCPUs (AMD EPYC, Intel Xeon).", "search for sites and paths on the learned potential PET-MAD-S v1.6.0 (109 atoms): 535 s on 8 vCPUs (Intel Xeon).", "PBEsol single points that steer the search in the DFT code, 4 runs (109 atoms): 2,044 to 6,801 s each on 32 vCPUs (AMD EPYC 9755, Intel Xeon).", "PBEsol single points that steer the search in the DFT code, 4 runs (109 atoms): 1,584 to 4,854 s each on 16 vCPUs (AMD EPYC, Intel Xeon).", "search for sites and paths on the learned potential PET-OMAD-S v1.0.0, corrected to the DFT points so far, 13 runs (109 atoms): 289 to 915 s each on 8 vCPUs (AMD EPYC, Intel Xeon).", "PBEsol points that settle a minimum, and its search for lower states, in the DFT code, 3 runs (109 atoms): 3,442 to 5,386 s each on 16 vCPUs (AMD EPYC, Intel Xeon 6975P-C).", "PBEsol points that settle a saddle, and its search for lower states, in the DFT code, 4 runs (109 atoms): 2,406 to 3,415 s each on 32 vCPUs (AMD EPYC, Intel Xeon).", "PBEsol single point of a clean slab, with the search for lower states, in the DFT code (108 atoms): 4,026 s on 16 vCPUs (Intel Xeon 6975P-C).", "PBEsol states of a free atom in the DFT code (1 atoms): 14 s on 8 vCPUs (AMD EPYC).", "PBEsol single points for the adatom's vibrations in the DFT code, 4 runs (109 atoms): 2,073 to 5,264 s each on 16 vCPUs (AMD EPYC, AMD EPYC 9755, Intel Xeon).", "r²SCAN+rVV10 single point of a clean slab, with the search for lower states, in the DFT code (108 atoms): 2,130 s on 16 vCPUs (AMD EPYC).", "r²SCAN+rVV10 states of a free atom in the DFT code (1 atoms): 40 s on 8 vCPUs (AMD EPYC).", "r²SCAN+rVV10 points that settle a minimum, and its search for lower states, in the DFT code, 3 runs (109 atoms): 1,729 to 2,888 s each on 32 vCPUs (AMD EPYC, Intel Xeon).", "r²SCAN+rVV10 points that settle a saddle, and its search for lower states, in the DFT code, 11 runs (109 atoms): 1,891 to 16,300 s each on 32 vCPUs (AMD EPYC, AMD EPYC 9755, Intel Xeon, Intel Xeon 6975P-C).", "r²SCAN+rVV10 single points that steer the search in the DFT code, 5 runs (109 atoms): 1,160 to 3,694 s each on 32 vCPUs (AMD EPYC, Intel Xeon, Intel Xeon 6975P-C).", "r²SCAN+rVV10 single points that steer the search in the DFT code, 2 runs (109 atoms): 1,990 to 3,125 s each on 16 vCPUs (AMD EPYC 9755, Intel Xeon).", "r²SCAN+rVV10 points that settle a saddle, and its search for lower states, in the DFT code, 2 runs (109 atoms): 6,754 to 9,311 s each on 16 vCPUs (AMD EPYC 9755, Intel Xeon 6975P-C).", "r²SCAN+rVV10 points that settle a minimum, and its search for lower states, in the DFT code, 2 runs (109 atoms): 3,582 to 5,775 s each on 16 vCPUs (AMD EPYC 9755, Intel Xeon 6975P-C).", "RPBE relaxation of a bulk metal in the DFT code (2 atoms): 9 s on 8 vCPUs (AMD EPYC).", "RPBE relaxation of a clean slab, 2 runs (108 atoms): 930 to 3,519 s each on 16 vCPUs (Intel Xeon).", "RPBE single point of a clean slab, with the search for lower states, in the DFT code (108 atoms): 2,625 s on 16 vCPUs (AMD EPYC 9755).", "RPBE states of a free atom in the DFT code (1 atoms): 16 s on 8 vCPUs (AMD EPYC).", "RPBE points that settle a minimum, and its search for lower states, in the DFT code, 3 runs (109 atoms): 2,121 to 5,359 s each on 16 vCPUs (AMD EPYC, Intel Xeon).", "RPBE points that settle a saddle, and its search for lower states, in the DFT code, 3 runs (109 atoms): 1,622 to 4,670 s each on 16 vCPUs (AMD EPYC, Intel Xeon).", "RPBE points that settle a saddle, and its search for lower states, in the DFT code, 2 runs (109 atoms): 825 to 2,619 s each on 32 vCPUs (AMD EPYC).", "RPBE single points that steer the search in the DFT code (109 atoms): 1,666 s on 32 vCPUs (AMD EPYC 9755).", "RPBE single points that steer the search in the DFT code (109 atoms): 1,744 s on 16 vCPUs (Intel Xeon)."]}